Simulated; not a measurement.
{"material": "amorphous SiO₂/largely crystalline HfO₂ with an oxide layer of 75% Zr and 25% Sr", "family": "dipole layers between amorphous silica and largely crystalline hafnia", "design": {"dopant": "Sr", "codopant": "Zr", "share": 75}, "added_cations_1e14_per_cm2": {"Sr": 1.81, "Zr": 5.44}, "method": "Learned potentials made this structure. NEP89 quenched the two films, and PET-MAD relaxed them, and then, with every mass set to 25 u, melted the middle of the stack at 5000 K, held it at 3200 K for 4.5 ps, cooled it to 1400 K in 9 ps and then to 100 K, and relaxed it. r²SCAN at 500 eV (PAW, Γ point, dipole correction) then relaxed it for up to 12 steps, towards 0.12 eV/Å. Atoms tagged 0 stayed where the potentials put them, and those tagged 2 moved as one body. The undoped stacks' and crystalline oxides' values were calculated beforehand in the DFT code, with the same PAW files. A threshold shift is the vacuum step of a blank, which is the same stack with a layer of HfO₂, less this stack's.", "check_against_measurements": "This method missed its check: for six elements, differences between mean shifts were 0.32 V off, where 0.25 was allowed and predicting no change gives 0.44. That supports a large change's direction, and not its size. The other quantities are unchecked. Measured with Sr alone, in other stacks: the most negative of five caps of unknown dose (Kirsch et al., Applied Physics Letters, 2008), whose shifts were 0.25 to 0.6 V in size (Sivasubramani et al., VLSI Symposium 2007). No measured shift was compared for Zr.", "limits": "There is no silicon channel, gate metal or fixed charge, and the layer was put at the interface by hand. The potentials have no explicit long-range electrostatics. PET-MAD's energies favour large dipoles more than r²SCAN's do, so it probably exaggerates differences between layers. The slab's free faces can set its gap. The melt's height is fixed by an assumed volume for each oxide, which the added thickness mostly repeats.", "note": "This is one small glass. Its step scatters from glass to glass by 0.6 to 1.2 V, depending on the layer, so only the mean of many is a prediction. A state's shares are as the DFT code divides it among the atoms, and another division would give other shares.", "zero_of_the_shifts": "The blank only adds HfO₂ to HfO₂, which should shift nothing, yet its vacuum step lies 0.26 ± 0.05 V from that of the stack with no layer, for an unknown cause. So the zero of these shifts is unsure by about that much, and those from the blank were mostly more negative than the measured ones.", "threshold_shift_of_all_cells_V": {"mean": -0.429, "standard_error": 0.064, "cells": 127, "mean_from_the_stack_with_no_layer": -0.161}, "r2SCAN": {"vacuum_step_hafnia_less_silica_eV": -2.32, "slab_gap_eV": 2.636, "highest_filled_state_shares": {"O": 0.94, "Si": 0.05, "Hf": 0.0, "Sr": 0.01, "Zr": 0.0}, "lowest_empty_state_shares": {"O": 0.38, "Si": 0.0, "Hf": 0.62, "Sr": 0.0, "Zr": 0.0}, "threshold_shift_V": 0.698, "largest_force_left_eV_per_angstrom": 0.069, "dopants": {"Sr": {"effective_coordination_number": 5.21, "oxygen_bond_angstrom": 2.593, "share_of_its_oxygens_on_Si": 0.67, "share_of_its_oxygens_on_Hf": 0.33}, "Zr": {"effective_coordination_number": 5.26, "oxygen_bond_angstrom": 2.077, "share_of_its_oxygens_on_Si": 0.32, "share_of_its_oxygens_on_Hf": 0.56}}, "Si_O_Si_bridges": 43, "oxygens_on_one_Si": 10, "O_O_bonds": 0}, "structure_from_the_learned_potentials": {"cell_angstrom": [10.5, 10.5, 29.0], "elements": "O Si O Si O O O Si Si Si Si O O O O O O O Si O O O O O O O O Si Si O O O Si Si Si Si O O O O O Si O Si Si O O Si O O O Si Si Si O O Si O O O O O O O O O O Si Si O O Si O O O O Hf O Hf O Hf O O O O O O O Hf O O O O Hf O Hf Hf Hf Hf Hf O O O O O O O O Hf Hf O O O O O O O O Hf Hf O O Hf O Hf O O Hf O Hf O Hf O O Hf O Hf O Hf Hf O Hf O O O Sr O Zr O O O O O Zr O Zr O Zr O Sr O Zr O O O Zr", "tags": "1110001101110111100011001101110100101100111100011110000000010000010000011221121111111212211212212211222212111121112221121222222221121121221211221111111111111111111111", "positions_angstrom": [[6.549, 2.372, 10.136], [3.834, 0.931, 11.841], [8.623, 0.815, 10.072], [8.991, 2.382, 6.406], [5.299, 9.043, 7.305], [9.316, 6.219, 5.32], [9.427, 4.667, 14.036], [8.676, 8.48, 14.535], [4.609, 7.704, 7.888], [9.615, 5.882, 13.01], [6.183, 2.56, 11.721], [1.324, 9.2, 12.006], [9.418, 9.768, 7.667], [9.794, 9.148, 15.574], [7.255, 5.233, 9.863], [5.839, 6.593, 11.465], [4.178, 5.23, 9.77], [3.86, 3.095, 8.193], [1.38, 1.75, 6.765], [6.755, 5.609, 5.312], [4.85, 10.258, 11.629], [4.528, 7.737, 9.515], [10.026, 8.776, 5.319], [5.055, 3.831, 6.053], [4.569, 2.402, 12.023], [7.888, 9.64, 13.753], [8.08, 2.36, 7.76], [4.39, 6.592, 10.684], [0.755, 5.638, 10.356], [1.491, 7.099, 10.219], [10.437, 7.407, 7.517], [7.604, 7.59, 15.337], [5.292, 5.45, 5.986], [2.692, 6.386, 6.337], [2.47, 0.549, 9.315], [8.342, 5.941, 8.945], [4.172, 5.033, 14.448], [9.823, 5.628, 9.599], [0.071, 2.704, 6.678], [8.96, 0.892, 5.701], [1.774, 4.498, 9.752], [1.607, 10.128, 13.333], [0.366, 5.519, 11.982], [1.076, 8.65, 10.515], [9.948, 10.167, 6.169], [8.339, 5.241, 7.505], [8.464, 3.611, 5.487], [7.594, 1.519, 9.124], [3.423, 6.793, 11.965], [2.809, 0.751, 13.147], [2.141, 9.047, 14.467], [4.161, 2.634, 6.671], [5.199, 0.071, 7.82], [8.218, 5.172, 5.886], [0.951, 0.298, 6.166], [2.693, 2.35, 5.999], [10.4, 7.28, 5.886], [2.547, 5.174, 7.43], [3.906, 0.121, 8.798], [10.008, 8.652, 10.069], [8.208, 7.57, 8.786], [5.4, 6.366, 7.353], [3.919, 6.022, 5.302], [6.625, 0.3, 8.527], [1.715, 1.569, 8.328], [2.66, 1.259, 10.73], [4.995, 1.237, 6.694], [9.597, 8.398, 8.517], [3.162, 4.442, 8.758], [3.12, 7.67, 7.231], [1.366, 6.71, 5.485], [6.984, 5.459, 11.441], [6.906, 4.801, 16.42], [1.957, 9.63, 23.693], [1.958, 6.133, 23.698], [0.284, 2.976, 16.137], [3.442, 4.558, 19.475], [1.956, 2.63, 23.694], [6.79, 0.201, 18.549], [10.324, 7.84, 18.04], [3.868, 0.695, 19.584], [0.349, 9.452, 20.062], [0.442, 6.389, 20.074], [3.116, 6.615, 19.238], [0.287, 0.472, 13.747], [4.362, 4.383, 21.684], [5.503, 1.607, 19.106], [9.612, 4.388, 21.683], [3.108, 7.881, 23.269], [5.675, 9.646, 20.093], [8.354, 6.075, 19.631], [9.616, 7.88, 21.684], [1.663, 6.257, 14.791], [3.104, 0.881, 23.266], [6.883, 0.883, 21.88], [10.123, 4.539, 19.437], [0.522, 9.631, 22.164], [5.773, 6.132, 22.168], [1.637, 8.035, 19.083], [9.198, 7.86, 19.651], [9.609, 0.887, 21.681], [1.637, 4.383, 21.879], [9.648, 9.635, 23.632], [9.646, 2.635, 23.634], [1.518, 4.362, 18.588], [9.65, 6.132, 23.64], [2.084, 8.39, 17.109], [2.985, 2.56, 19.545], [3.24, 9.915, 16.144], [6.855, 5.388, 18.403], [6.887, 4.384, 21.878], [3.021, 0.691, 17.787], [0.09, 2.624, 20.041], [5.675, 2.45, 15.265], [4.358, 0.882, 21.684], [7.209, 6.132, 23.697], [4.399, 9.633, 23.642], [3.137, 3.345, 16.424], [4.979, 4.076, 15.988], [8.354, 0.883, 23.266], [3.095, 9.239, 19.732], [4.399, 6.13, 23.637], [8.358, 7.882, 23.268], [1.642, 7.882, 21.878], [3.105, 4.38, 23.268], [7.206, 2.634, 23.695], [6.889, 7.881, 21.88], [5.769, 2.634, 22.168], [7.208, 9.631, 23.694], [9.743, 0.788, 19.5], [6.308, 7.277, 17.937], [5.77, 9.631, 22.169], [9.986, 5.817, 16.424], [8.296, 9.604, 19.427], [0.519, 2.633, 22.165], [1.867, 0.987, 15.734], [8.356, 4.383, 23.267], [1.633, 0.882, 21.877], [1.838, 2.36, 17.532], [0.521, 6.133, 22.168], [0.211, 0.874, 17.769], [4.78, 7.922, 19.402], [4.364, 7.888, 21.687], [4.396, 2.632, 23.636], [4.356, 7.757, 15.428], [7.217, 9.801, 11.294], [8.127, 1.587, 18.855], [6.778, 0.928, 14.704], [5.586, 6.083, 20.069], [5.043, 10.23, 15.199], [4.919, 4.474, 18.145], [4.817, 9.317, 17.737], [8.276, 6.14, 12.128], [10.241, 0.835, 15.679], [6.909, 1.514, 12.738], [3.346, 6.81, 14.003], [1.723, 9.625, 9.424], [9.035, 4.138, 15.978], [8.705, 4.149, 18.12], [2.052, 3.211, 14.224], [8.525, 1.906, 15.372], [0.514, 7.432, 15.983], [7.182, 10.26, 16.617], [9.739, 7.363, 13.818], [6.571, 4.088, 12.149], [6.038, 8.516, 16.196]]}, "structure_after_r2SCAN": {"cell_angstrom": [10.5, 10.5, 29.0], "elements": "O Si O Si O O O Si Si Si Si O O O O O O O Si O O O O O O O O Si Si O O O Si Si Si Si O O O O O Si O Si Si O O Si O O O Si Si Si O O Si O O O O O O O O O O Si Si O O Si O O O O Hf O Hf O Hf O O O O O O O Hf O O O O Hf O Hf Hf Hf Hf Hf O O O O O O O O Hf Hf O O O O O O O O Hf Hf O O Hf O Hf O O Hf O Hf O Hf O O Hf O Hf O Hf Hf O Hf O O O Sr O Zr O O O O O Zr O Zr O Zr O Sr O Zr O O O Zr", "tags": "1110001101110111100011001101110100101100111100011110000000010000010000011221121111111212211212212211222212111121112221121222222221121121221211221111111111111111111111", "positions_angstrom": [[6.623, 2.367, 10.09], [4.03, 0.732, 11.682], [8.711, 0.79, 9.978], [8.991, 2.382, 6.406], [5.299, 9.043, 7.305], [9.316, 6.219, 5.32], [9.567, 4.429, 13.844], [9.003, 8.276, 14.353], [4.609, 7.704, 7.888], [9.744, 5.69, 12.884], [6.313, 2.437, 11.68], [1.549, 8.973, 11.854], [9.418, 9.768, 7.667], [10.115, 8.902, 15.411], [7.255, 5.235, 9.865], [5.844, 6.458, 11.544], [4.214, 5.185, 9.749], [3.86, 3.095, 8.193], [1.38, 1.75, 6.765], [6.755, 5.609, 5.312], [5.102, 10.156, 11.324], [4.599, 7.695, 9.517], [10.026, 8.776, 5.319], [5.055, 3.831, 6.053], [4.698, 2.223, 12.001], [8.238, 9.436, 13.548], [8.08, 2.36, 7.76], [4.452, 6.529, 10.65], [0.781, 5.555, 10.244], [1.533, 6.995, 10.015], [10.437, 7.407, 7.517], [7.925, 7.342, 15.091], [5.292, 5.45, 5.986], [2.692, 6.386, 6.337], [2.456, 0.515, 9.284], [8.342, 5.941, 8.945], [4.506, 4.76, 14.246], [9.824, 5.588, 9.551], [0.071, 2.704, 6.678], [8.96, 0.892, 5.701], [1.791, 4.39, 9.712], [1.888, 9.824, 13.19], [0.463, 5.388, 11.845], [1.158, 8.532, 10.374], [9.948, 10.167, 6.169], [8.339, 5.241, 7.505], [8.464, 3.611, 5.487], [7.633, 1.492, 9.089], [3.415, 6.709, 11.863], [3.155, 0.367, 13.043], [2.391, 8.717, 14.303], [4.161, 2.634, 6.671], [5.199, 0.071, 7.82], [8.218, 5.172, 5.886], [0.951, 0.298, 6.166], [2.693, 2.35, 5.999], [10.4, 7.28, 5.886], [2.547, 5.174, 7.43], [3.906, 0.121, 8.798], [10.052, 8.592, 10.067], [8.208, 7.57, 8.786], [5.4, 6.366, 7.353], [3.919, 6.022, 5.302], [6.625, 0.3, 8.527], [1.715, 1.569, 8.328], [2.712, 1.124, 10.748], [4.995, 1.237, 6.694], [9.597, 8.398, 8.517], [3.162, 4.442, 8.758], [3.12, 7.67, 7.231], [1.366, 6.71, 5.485], [7.036, 5.364, 11.46], [7.299, 4.493, 16.18], [2.463, 9.246, 23.421], [2.464, 5.749, 23.425], [0.658, 2.655, 15.92], [3.865, 4.186, 19.235], [2.462, 2.246, 23.422], [7.248, -0.147, 18.318], [10.756, 7.488, 17.809], [4.307, 0.325, 19.312], [0.818, 9.079, 19.804], [0.905, 6.016, 19.807], [3.577, 6.25, 18.986], [0.596, 0.222, 13.563], [4.868, 3.999, 21.412], [5.953, 1.244, 18.886], [10.118, 4.004, 21.41], [3.614, 7.497, 22.997], [6.171, 9.258, 19.844], [8.808, 5.726, 19.37], [10.122, 7.496, 21.412], [1.989, 5.933, 14.677], [3.611, 0.497, 22.994], [7.389, 0.499, 21.608], [10.553, 4.18, 19.163], [1.028, 9.247, 21.892], [6.279, 5.748, 21.896], [2.099, 7.67, 18.825], [9.646, 7.5, 19.412], [10.115, 0.503, 21.409], [2.143, 3.999, 21.607], [10.154, 9.251, 23.36], [10.152, 2.251, 23.361], [1.955, 4.009, 18.339], [10.156, 5.748, 23.367], [2.484, 8.068, 16.883], [3.44, 2.201, 19.32], [3.585, 9.599, 15.912], [7.284, 5.059, 18.151], [7.393, 4.0, 21.606], [3.399, 0.353, 17.554], [0.558, 2.256, 19.759], [6.011, 2.181, 15.079], [4.864, 0.498, 21.411], [7.715, 5.748, 23.424], [4.905, 9.249, 23.369], [3.539, 3.008, 16.208], [5.347, 3.811, 15.778], [8.86, 0.499, 22.993], [3.549, 8.867, 19.509], [4.905, 5.746, 23.365], [8.864, 7.498, 22.996], [2.148, 7.498, 21.606], [3.611, 3.996, 22.996], [7.712, 2.25, 23.423], [7.395, 7.497, 21.607], [6.275, 2.25, 21.895], [7.714, 9.247, 23.422], [10.193, 0.416, 19.247], [6.707, 6.95, 17.679], [6.276, 9.247, 21.896], [10.302, 5.502, 16.231], [8.763, 9.246, 19.162], [1.026, 2.249, 21.892], [2.236, 0.68, 15.506], [8.862, 3.999, 22.995], [2.14, 0.498, 21.605], [2.226, 2.032, 17.295], [1.028, 5.749, 21.896], [0.63, 0.512, 17.522], [5.231, 7.561, 19.159], [4.87, 7.504, 21.414], [4.902, 2.248, 23.364], [4.661, 7.521, 15.245], [7.456, 9.652, 11.116], [8.585, 1.232, 18.618], [7.108, 0.667, 14.52], [6.074, 5.728, 19.82], [5.402, 9.949, 14.99], [5.345, 4.135, 17.914], [5.229, 9.035, 17.549], [8.347, 6.044, 12.12], [10.58, 0.578, 15.48], [7.1, 1.341, 12.586], [3.626, 6.521, 13.863], [1.707, 9.584, 9.3], [9.37, 3.8, 15.757], [9.091, 3.765, 17.903], [2.554, 2.784, 13.964], [8.857, 1.643, 15.185], [0.814, 7.126, 15.785], [7.561, 9.96, 16.377], [10.056, 7.138, 13.675], [6.676, 3.963, 12.148], [6.374, 8.234, 15.974]]}, "run_times": ["melt and quench of 2 cells with the learned potential PET-MAD, 64 runs (166 atoms): 2,000 to 5,212 s each on 4 vCPUs (AMD EPYC, Intel Xeon).", "r²SCAN relaxation, 128 runs (166 atoms): 101 to 847 s each on 16 vCPUs (AMD EPYC, Intel Xeon).", "HSE06 single point, 4 runs (166 atoms): 490 to 643 s each on 16 vCPUs (AMD EPYC)."]}